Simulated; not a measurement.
{"formula": "ZrVCu", "space_group": "Amm2", "property": "a calculation that gave no result", "of": {"calculation": "magnetocrystalline anisotropy", "settings": {"functional": "r2SCAN", "self-consistent": false}}, "method": {"name": "magnetocrystalline anisotropy, for the crystal as relaxed in r²SCAN", "program": "dft"}, "notes": ["The remaining notes are on the crystal's structure and ground state.", "r²SCAN can give a metal moments that are too large, or that the real one lacks, and can choose the wrong order.", "r²SCAN's large moments on V made several metals' volumes over 5% too large in our tests."], "caution": "The crystal's structure or ground state is in some doubt; see the notes after the results.", "structure": {"cell": {"a": 8.35, "b": 5.104, "c": 9.044}, "sites": [["Zr", "4c", 0.1935, 0, 0], ["Zr", "4c", 0.3147, 0, 0.3336], ["V", "2a", 0, 0, 0.4828], ["V", "2b", 0.5, 0, 0.8186], ["V", "4d", 0, 0.2432, 0.2443], ["Cu", "4c", 0.2533, 0, 0.6584], ["Cu", "4e", 0.5, 0.2456, 0.0724]], "relaxed_in": "r²SCAN", "starting_structure": "a calculated one from the Alexandria database"}, "ground_state": {"method": "r²SCAN", "program": "dft", "energy_above_hull_meV_per_atom": 53, "magnetic_order": "ferrimagnetic", "kind_of_order_is_decided_in_this_method": false}, "notes_on_the_results": {"notes": ["The anisotropy is not settled, since the spins' response to spin–orbit coupling comes out unstable. An unstable response may be the method's fault, or the calculated collinear order may be no minimum.", "The remaining notes are on the crystal's structure and ground state.", "The magnetic order is undecided, since the lowest states are too close to rank with confidence."]}, "run_times": {"this_calculation": ["r²SCAN single point with force-theorem magnetic anisotropy, stopped by an error, 3 runs (12 atoms, 256 k-points, spin-polarised): 2.9 to 5.2 min each on 16 vCPUs (Intel Xeon), summing to 11 min."]}}